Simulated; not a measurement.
{"formula": "LaPt5Sb", "space_group": "R-3", "property": "Mössbauer parameters", "of": {"nucleus": "121Sb"}, "method": {"name": "r²SCAN", "program": "dft", "known_error": "In our tests its isomer shifts missed 16 measured ones by 0.5 mm/s on average, and its quadrupole couplings missed 83 measured ones of various elements, three of them Sb's, by 10% in the median."}, "notes": ["The parameters are for atoms at rest. Velocities are for the γ ray of 37.13 keV. The coupling is eQVzz, for the ground level's tabulated quadrupole moment Q of −543 mb (Stone, IAEA, INDC(NDS)-0833, 2021).", "The isomer shift is against InSb, from the density at the nucleus by a straight line that is fitted to the measured shifts of 16 sites. In our tests that line put InSb itself at +0.47 mm/s, and not at zero. How well it ranks similar crystals hasn't been tested.", "Spin–orbit coupling is left out, which can move the gradients at and beside Pt and Sb. In our tests it moved some heavy elements' by next to nothing, and Bi's in Bi₂Se₃ by over half."], "values": {"sites": {"Sb": {"isomer_shift_mm_per_s": 0.81, "quadrupole_coupling_mm_per_s": 11.18, "Vzz_1e21_V_per_m2": -25.5, "asymmetry": 0, "Vzz_axis": "along c (towards a neighbouring Pt)"}}}, "structure": {"cell": {"a": 5.406, "c": 31.257}, "sites": [["La", "3a", 0, 0, 0], ["La", "3b", 0, 0, 0.5], ["Pt", "6c", 0, 0, 0.1659], ["Pt", "6c", 0, 0, 0.3129], ["Pt", "18f", 0.0015, 0.4489, 0.5734], ["Sb", "6c", 0, 0, 0.3943]], "relaxed_in": "r²SCAN", "starting_structure": "a calculated one, made by putting other elements into a structure from the Materials Project or the Crystallography Open Database and relaxing it with the learned potential PET-OMat"}, "ground_state": {"method": "r²SCAN", "program": "dft", "energy_above_hull_meV_per_atom": 8, "magnetic_order": "none"}, "notes_on_the_results": {"notes": ["By Löwdin's projections, Sb's valence shell holds 1.59 s and 3.22 p electrons, of which the p orbital along the axis of Vzz holds 1.19 electrons, and the two across it 1.02 each on average. These counts move charge from anions to cations, so they compare only between sites with like neighbours, and to about 0.03 electron. In our tests an imbalance of under 0.2 electron followed the gradient poorly. In a few test crystals an s electron was worth about −19 mm/s of shift, and a p electron +1."]}, "run_times": {"this_property": ["r²SCAN single point with electric field gradients, 2 runs (14 atoms): 13 s (392 k-points) and 25 s (722 k-points) on 16 vCPUs (AMD EPYC).", "r²SCAN single point (14 atoms, 392 k-points): 18 s on 16 vCPUs (AMD EPYC).", "Together these used 15 vCPU-minutes."]}}